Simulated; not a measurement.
{"title": "HF breaking the Si–O back bond of (*O)₃Si(OH), with NH₃ as the proton's relay, on amorphous SiO₂ with 1.4 free OH per nm², at site 1", "sort": "cleavage of a back bond", "process": "chemical etching, by neutral molecules or atoms in a vacuum, with no ions, light or solvent", "equation": "(*O)₃Si(OH) + HF(g) + NH₃(g) → (*O)₂SiF(OH) + *OH + NH₃(g)", "notation": "A star marks an atom that is bound to the rest of the solid, a dot a dangling bond, and (g) one molecule or atom in the gas.", "surface": "amorphous SiO₂ with 1.4 free OH per nm². The values are those of this slab's site 1 alone, and a glass's other sites can differ widely, even with the same formula.", "molecules": ["HF, hydrogen fluoride", "NH₃, ammonia"], "series": [{"series": "A molecule breaks one of a surface atom's bonds (the etchant: HF; the surface: amorphous SiO₂ with 1.4 free OH per nm²; the site: 1; the bond: to *O (a back bond); the atom's end groups: (OH); the atom's bonds to the solid: 3)", "what_changes": "the proton's relay", "here": "NH₃"}, {"series": "A molecule breaks one of a surface atom's bonds (the etchant: HF; the proton's relay: NH₃; the surface: amorphous SiO₂ with 1.4 free OH per nm²; the site: 1; the bond: to *O (a back bond); the atom's bonds to the solid: 3)", "what_changes": "the atom's end groups", "here": "(OH)"}, {"series": "A molecule breaks one of a surface atom's bonds (the etchant: HF; the proton's relay: NH₃; the atom's end groups: (OH); the atom's bonds to the solid: 3; the kind of bond: one to the solid)", "what_changes": "the surface and its site, and where an atom has unlike bonds the one that breaks", "here": "amorphous SiO₂ with 1.4 free OH per nm²; site 1; (*O)₃Si(OH); bond to *O (a back bond)"}], "method": {"slab": "The slab was cut from a glass that the learned potential PET-MAD-S 1.6 quenched from the melt, and that r²SCAN+rVV10 relaxed to zero stress. Its lower part is held, and the cut bonds there are capped with H or OH. That potential chose which silanols to condense, and annealed the top, and r²SCAN+rVV10 then chose among several forms. For this record DFT relaxed all but the 34 held atoms of the slab's 95 (Si₂₉H₈O₅₈), in a periodic cell of 12.05 by 12.04 Å at 91° (1.45 nm²) that is 27.5 Å high. The cell's sides and the held atoms' places were set beforehand, with our DFT code, another plane-wave PAW code.", "dft": "Plane-wave PAW DFT in VASP 6.6.1, with a cutoff of 500 eV, the Γ point alone, Gaussian smearing of 0.01 eV and a dipole correction. Each gas is one molecule in a box, at the same cutoff. The PAW datasets are VASP's F_GW_new, H_GW, N_GW_new, O_GW_new and Si, whose projectors are applied in real space on slabs. Structures were converged on r²SCAN+rVV10's own forces, to 0.03 eV/Å unless a doubt says otherwise, by our optimiser, in which a learned potential only chooses the next point. Each energy is then a single point from a fresh start, with its total moment held at a whole number. Where a closed shell on a slab had orbitals that polarise easily, or a narrow gap, a start with opposed moments was tried too, and a triplet if that won, if the gap was narrow or, in r²SCAN+rVV10, if one atom had filled and empty levels close together. A molecule with a small gap was tried at other total moments. Other methods began from r²SCAN+rVV10's moments, and on a slab kept an open shell's total. The lowest state is given, and that search can miss a lower one. The values in HSE06-D3(BJ), rev-vdW-DF2 and RPBE are such single points on r²SCAN+rVV10's structures, and not those methods' own minima or saddles. RPBE has no dispersion term, so can put a state that dispersion binds, as it does a large adsorbed molecule, far too high. Short launches in RPBE start each run, seed its spins, and print the charges of r²SCAN+rVV10's orbitals, which they then hold still. Their energies and forces, of which VASP can warn, aren't used. HSE06's exact exchange is on VASP's coarser grid (PRECFOCK = Fast), which by an estimate puts about 1% of such cases off by 0.02 to 0.05 eV, or over 10% of a small value.", "search": "Paths were searched with the potential PET-MAD (PET-MAD-S 1.6, learned from r²SCAN without spin), with D3(BJ) added. From 3 choices of reacting atoms it relaxed 179 poses with the bonds half made, tried to climb from 26 of them to saddles, and drove the bonds from 16 other starts, and found 15 paths, repeats included. 5 of the lowest paths were then tried in DFT. The record gives one that runs downhill from the gas if there is one, and otherwise the lowest, preferring those without side reactions. Each saddle has a negative curvature in DFT, and was followed down on both sides. A lower path, or another reaction altogether, may exist. Any barrier between the gas and the path's start wasn't searched for in DFT. Beside those counts, a second search from 40 new starts, with another learned potential, offered DFT two further paths. The lowest product was also sought by a second search, from new starts. Adsorbed forms were then sought again, by 234 relaxations on PET-MAD, this time also keeping those in which a proton passes to a base. DFT relaxed none of the new forms.", "clusters": "A value “on a cluster” is the slab's in HSE06-D3(BJ), plus the named method's less HSE06-D3(BJ)'s on H20FNO9Si5, which is cut from each structure around the reacting atoms, with H on its 15 cut bonds. A gas is its own cluster. Those runs are PySCF's, all-electron and scalar-relativistic (X2C), with density fitting and no counterpoise correction. The functionals are in x2c-TZVPPall with added diffuse functions, and the VV10 and rVV10 terms are evaluated on densities that were converged without them. Whatever the cluster leaves out, such as most of a molecule's binding by dispersion, stays the hybrid's. As a test of the cut, the change from r²SCAN+rVV10 to HSE06-D3(BJ) in the reaction energy differs by 0.01 eV between cluster and slab, or 0% of that value. In six steps of deposition, ωB97M-V's values on a cluster lay a mean 0.07 eV (6%) from its values on the whole slab in our DFT code, mostly binding more, and 0.19 eV (25%) for one adsorption.", "zero_point_terms": "They are harmonic, from the vibrations of 13 atoms at and around the reacting bonds, with all the others held. DFT's are from central differences of 0.03 Å, which soften the turning of an X–H, so that a free H₂'s or HF's reads up to about 200i cm⁻¹. "}, "known_errors": ["Where 17 saddles from the same search were set against experiments, mostly for small molecules on silicon and metals, r²SCAN+rVV10's energy from the gas was off by 0.38 eV on average (70% of their mean size), and too low in 16. Against seven measured activation energies of eliminations from silanes, halodisilanes and germanes in the gas, r²SCAN+rVV10 with zero-point terms was off by 0.18 eV on average (8%), and missed our mark on the changes between like reactions (0.28 eV off, or about 100% of their mean size). On those molecules ωB97M-V (7%) and CCSD(T) (5%) met our marks. The highest step of one atom's removal didn't predict the measured activation energies of eight whole etches of Si and SiO₂, and missed our mark. Three of those, all by halogens or their atoms, had a stage for which no path to a stable product was found, and the other five were off by 0.8 eV on average (about 80%). These checks, and any counts of repeated searches, are from calculations in our DFT code, another code. The quickest 26 of 28 steps that were searched afresh in both codes had the same sort of outcome, though in one a search found only a part of the path. Their r²SCAN+rVV10 barriers and other energies differed by a mean 0.018 eV (under 2%), and by at most 0.05 eV but for two reaction energies (0.13 and 0.28 eV), whose searches probably found different products. The other 2 weren't compared.", "In a random 44 steps with a whole barrier, a harder search from another seed moved that by a mean 0.04 eV (3%), and lowered no highest saddle by over 0.05 eV, but in two it found only a barrier 0.3 or 0.5 eV (5 or 48%) higher. Of eight with a partial or stray path, it lowered one by 1.05 eV (75% of those barriers' mean). Of 11 with no barrier, it gave a saddle in one. ", "Energies are electronic ones, extrapolated to no smearing, with no zero-point, thermal or entropy terms and no spin–orbit coupling. They hold for this slab and coverage, and the slab's size wasn't varied for this case.", "A lower adsorbed form may still lie nearby. "], "doubts": ["This is one patch of 1.5 nm² of one glass, whose sites differ from each other and from other patches'. It has strained small rings, and hollows about 5 Å deep. Its two silanols are a vicinal pair, with no hydrogen bond. One top Si is strongly flattened, and may be unusually reactive.", "Some of these results are doubtful; see the notes after them."], "reacting_bonds": {"mechanism_searched": "The reacting Si atom gains F, and the O atom from which it parts gains H. The proton goes by way of NH₃, which takes it and gives up one of its own.", "site_and_mechanism": "by a relay", "bonds_to_form": ["Si79–F96", "N98–H97", "O80–H99"], "bonds_to_break": ["F96–H97", "N98–H99", "Si79–O80"]}, "outcome": "One saddle was found on the path. The step's largest rise is from the path's end to the products apart.", "values": [{"quantity": "barrier, for a later part of the step", "definition": "The energy of the saddle less that of the path's start. Each method takes its own largest such value, among the sound states that it calculated, so in RPBE it's from the adsorbed complex to the saddle.", "eV": {"r²SCAN+rVV10": 0.22, "HSE06-D3(BJ)": 0.28, "rev-vdW-DF2": 0.22, "RPBE": 0.48, "ωB97M-V on a cluster": 0.25}, "agreement": "The slab's 3 methods with dispersion span 0.06 eV, or 27% of r²SCAN+rVV10's value.", "zero_point_term_to_add_eV": {"r²SCAN+rVV10": 0.01}}, {"quantity": "saddle's energy from the gas, for a later part of the step", "definition": "The energy of the saddle less that of the reactants apart. It's negative where the saddle lies below the gas's level.", "eV": {"r²SCAN+rVV10": -1.64, "HSE06-D3(BJ)": -1.4, "rev-vdW-DF2": -1.46, "RPBE": -0.3, "ωB97M-V on a cluster": -1.43}, "agreement": "The slab's 3 methods with dispersion agree on the sign, and span 0.24 eV, or 15% of r²SCAN+rVV10's value. RPBE, without dispersion, has the same sign as r²SCAN+rVV10.", "zero_point_term_to_add_eV": {"r²SCAN+rVV10": 0.3}}, {"quantity": "reverse barrier, for a part of the step", "definition": "The energy of the saddle less that of the path's end.", "eV": {"r²SCAN+rVV10": 1.25, "HSE06-D3(BJ)": 1.37, "rev-vdW-DF2": 1.07, "RPBE": 1.35, "ωB97M-V on a cluster": 1.27}, "agreement": "The slab's 3 methods with dispersion span 0.30 eV, or 24% of r²SCAN+rVV10's value.", "zero_point_term_to_add_eV": {"r²SCAN+rVV10": 0.08}}, {"quantity": "largest rise", "definition": "Each method's own largest rise from one state to a later one, between the reactants and the products, among the states that it calculated. In r²SCAN+rVV10 it's from the path's end to the products apart.", "eV": {"r²SCAN+rVV10": 0.8, "HSE06-D3(BJ)": 0.77, "rev-vdW-DF2": 0.79, "RPBE": 0.48, "ωB97M-V on a cluster": 0.68}, "agreement": "The slab's 3 methods with dispersion span 0.03 eV, or 4% of r²SCAN+rVV10's value.", "zero_point_term_to_add_eV": {"r²SCAN+rVV10": -0.1}}, {"quantity": "adsorption energy", "definition": "The energy of the adsorbed complex less that of the reactants apart. It's negative where the gas binds, before it reacts. Only places near the reacting sites were searched.", "eV": {"r²SCAN+rVV10": -1.51, "HSE06-D3(BJ)": -1.44, "rev-vdW-DF2": -1.45, "RPBE": -0.78, "ωB97M-V on a cluster": -1.34}, "agreement": "The slab's 3 methods with dispersion agree on the sign, and span 0.07 eV, or 5% of r²SCAN+rVV10's value. RPBE, without dispersion, has the same sign as r²SCAN+rVV10.", "zero_point_term_to_add_eV": {"r²SCAN+rVV10": 0.17}}, {"quantity": "reaction energy", "definition": "The energy of the products apart less that of the reactants apart. It's negative where the step releases energy. The surface after was relaxed from this path's end, and may not be in its lowest form.", "eV": {"r²SCAN+rVV10": -2.09, "HSE06-D3(BJ)": -2.0, "rev-vdW-DF2": -1.74, "RPBE": -1.25, "ωB97M-V on a cluster": -2.01}, "agreement": "The slab's 3 methods with dispersion agree on the sign, and span 0.35 eV, or 17% of r²SCAN+rVV10's value. RPBE, without dispersion, has the same sign as r²SCAN+rVV10.", "zero_point_term_to_add_eV": {"r²SCAN+rVV10": 0.12}}, {"quantity": "reaction energy before anything leaves", "definition": "The energy of the path's end less that of the reactants apart.", "eV": {"r²SCAN+rVV10": -2.89, "HSE06-D3(BJ)": -2.76, "rev-vdW-DF2": -2.53, "RPBE": -1.65, "ωB97M-V on a cluster": -2.69}, "agreement": "The slab's 3 methods with dispersion agree on the sign, and span 0.36 eV, or 12% of r²SCAN+rVV10's value. RPBE, without dispersion, has the same sign as r²SCAN+rVV10.", "zero_point_term_to_add_eV": {"r²SCAN+rVV10": 0.22}}, {"quantity": "desorption energy of what leaves", "definition": "The energy of the products apart less that of the path's end. It includes the surface's relaxation afterwards, and no barrier to it was searched for.", "eV": {"r²SCAN+rVV10": 0.8, "HSE06-D3(BJ)": 0.77, "rev-vdW-DF2": 0.79, "RPBE": 0.39, "ωB97M-V on a cluster": 0.68}, "agreement": "The slab's 3 methods with dispersion agree on the sign, and span 0.03 eV, or 4% of r²SCAN+rVV10's value. RPBE, without dispersion, has the same sign as r²SCAN+rVV10.", "zero_point_term_to_add_eV": {"r²SCAN+rVV10": -0.1}}], "notes": ["A separate search over sites and conformers found no product of this equation alone that lies more than 0.05 eV below this path's.", "The first search's path had its top at -1.64 eV from the reactants apart in r²SCAN+rVV10, and a saddle at which none of the step's bonds was clearly changing. So the search was repeated from another seed. That gave a path whose saddles and end reach -1.36 eV, and whose reaction energy, with any further reactions, is -2.13 eV. It was less sound or not clearly better, so this record gives the first. The first's reaction energy is -2.09 eV.", "No rate is given, since the barrier or the vibrations that were calculated don't support one."], "states": {"about": "All of these are r²SCAN+rVV10's, unless a key names another method. An atom's number is its place in the cell, and a bonded neighbour is any atom within about 1.3 times the sum of the covalent radii, which at a saddle can be a mere contact. Energies count from the surface before the step, with any arriving gas far away. An imaginary wavenumber is from DFT's curvature along a direction that the optimiser's model gave, so its size is roughly a lower limit. Stiff vibrations are the harmonic ones above 1300 cm⁻¹, of the atoms around the reacting bonds alone. A slab's gap and edges are those of the whole thin slab at its k-points, surface states and underside included, so they aren't the material's own. Where a molecule has no bound empty level, its LUMO is a state of its box. The dipole is the whole cell's, and is positive where its positive end is on top. Bader's charges are from VASP's smooth valence density, in basins that critic2 found, and in tests lay up to 0.23 e from those of our DFT code (about 6% of Si's, and 10% of H's). ", "in_order": [{"state": "the surface before the step", "is": "a minimum", "lengths_Å": {"Si79–O80": 1.66}, "stiff_vibrations_per_cm": [3847], "bonded_neighbours_Å": {"Si79": "O94 1.62, O70 1.63, O68 1.65, O80 1.66", "O80": "Si79 1.66, Si75 1.66"}, "bader_charges_e": {"Si79": 3.23, "O80": -1.61}, "gap_eV": {"r²SCAN+rVV10": 5.78, "HSE06-D3(BJ)": 6.89}, "band_edges_from_the_vacuum_eV": {"r²SCAN+rVV10": {"highest_filled": -8.0, "lowest_empty": -2.22}, "HSE06-D3(BJ)": {"highest_filled": -8.95, "lowest_empty": -2.05}}, "dipole_e_Å": -0.42, "angles_deg": {"Si79–O80–Si75": 124}}, {"state": "the first arriving gas", "is": "a molecule of HF", "lengths_Å": {"F96–H97": 0.92}, "stiff_vibrations_per_cm": [4055], "bonded_neighbours_Å": {"F96": "H97 0.92", "H97": "F96 0.92"}, "bader_charges_e": {"F96": -0.77, "H97": 0.77}, "homo_lumo_gap_eV": {"r²SCAN+rVV10": 9.72, "HSE06-D3(BJ)": 10.73}}, {"state": "the second arriving gas", "is": "a molecule of NH₃", "lengths_Å": {"N98–H99": 1.01}, "stiff_vibrations_per_cm": [1663, 1665, 3449, 3570, 3574], "bonded_neighbours_Å": {"N98": "H100 1.01, H99 1.01, H101 1.01", "H99": "N98 1.01"}, "bader_charges_e": {"N98": -1.23, "H99": 0.41}, "homo_lumo_gap_eV": {"r²SCAN+rVV10": 6.21, "HSE06-D3(BJ)": 6.75}}, {"state": "the adsorbed complex", "is": "a minimum off the path, the lowest that was found with the gas whole, which may lie at another site", "energy_eV": -1.51, "lengths_Å": {"N98–H97": 1.4, "F96–H97": 1.06, "N98–H99": 1.02, "F96–H95": 1.63, "H100–O91": 2.17}, "bonded_neighbours_Å": {"O91": "H92 0.96, Si72 1.63", "H95": "O94 0.99", "F96": "H97 1.06", "H97": "F96 1.06", "N98": "H101 1.02, H99 1.02, H100 1.02", "H99": "N98 1.02", "H100": "N98 1.02"}, "bader_charges_e": {"O91": -1.47, "H95": 0.72, "F96": -0.81, "H97": 0.69, "N98": -1.28, "H99": 0.46, "H100": 0.5, "sum over the atoms from the gas": 0.01}, "gap_eV": {"r²SCAN+rVV10": 5.57, "HSE06-D3(BJ)": 6.71}, "dipole_e_Å": -0.72}, {"state": "the path's start", "is": "a minimum", "energy_eV": -1.86, "lengths_Å": {"Si79–F96": 1.68, "N98–H97": 1.04, "O80–H99": 3.32, "F96–H97": 3.18, "N98–H99": 1.03, "Si79–O80": 1.78}, "bonded_neighbours_Å": {"Si79": "O94 1.66, O68 1.69, O80 1.78, O70 1.80, F96 1.68", "O80": "Si75 1.59, Si79 1.78", "F96": "Si79 1.68", "H97": "N98 1.04", "N98": "H100 1.02, H99 1.03, H101 1.04, H97 1.04", "H99": "N98 1.03"}, "bader_charges_e": {"Si79": 3.25, "O80": -1.6, "F96": -0.87, "H97": 0.58, "N98": -1.37, "H99": 0.59, "sum over the atoms from the gas": 0.01}, "gap_eV": {"r²SCAN+rVV10": 4.99, "HSE06-D3(BJ)": 6.07}, "dipole_e_Å": -0.15, "other_bonds_since_the_reactants": "O50–Si71 formed"}, {"state": "the saddle", "is": "a saddle", "energy_eV": -1.64, "lengths_Å": {"Si79–F96": 1.67, "N98–H97": 1.04, "O80–H99": 2.21, "F96–H97": 2.59, "N98–H99": 1.03, "Si79–O80": 1.84}, "angles_deg": {"H97–F96–Si79": 138, "O80–Si79–F96": 85, "F96–H97–N98": 70, "H99–N98–H97": 106, "N98–H99–O80": 161, "Si79–O80–H99": 91}, "bonded_neighbours_Å": {"Si79": "O94 1.66, O68 1.67, O70 1.76, O80 1.84, F96 1.67", "O80": "Si75 1.61, Si79 1.84", "F96": "Si79 1.67", "H97": "N98 1.04", "N98": "H100 1.02, H101 1.03, H99 1.03, H97 1.04", "H99": "N98 1.03"}, "bader_charges_e": {"Si79": 3.25, "O80": -1.6, "F96": -0.87, "H97": 0.58, "N98": -1.33, "H99": 0.56}, "gap_eV": {"r²SCAN+rVV10": 5.17, "HSE06-D3(BJ)": 6.21}, "dipole_e_Å": 0.0, "other_bonds_since_the_reactants": "O50–Si71 formed"}, {"state": "the path's end", "is": "a minimum", "energy_eV": -2.89, "lengths_Å": {"Si79–F96": 1.6, "N98–H97": 1.02, "O80–H99": 1.04, "F96–H97": 2.8, "N98–H99": 1.6, "Si79–O80": 3.31}, "stiff_vibrations_per_cm": [1327, 1647, 1666, 2467, 3371, 3423, 3526, 3568], "bonded_neighbours_Å": {"Si79": "F96 1.60, O94 1.60, O70 1.61, O68 1.63", "O80": "H99 1.04, Si75 1.61", "F96": "Si79 1.60", "H97": "N98 1.02", "N98": "H100 1.01, H101 1.02, H97 1.02", "H99": "O80 1.04"}, "bader_charges_e": {"Si79": 3.24, "O80": -1.51, "F96": -0.86, "H97": 0.47, "N98": -1.25, "H99": 0.67}, "gap_eV": {"r²SCAN+rVV10": 5.76, "HSE06-D3(BJ)": 6.86}, "dipole_e_Å": -0.26, "other_bonds_since_the_reactants": "O50–Si71 formed"}, {"state": "the surface after the step", "is": "a minimum", "lengths_Å": {"Si79–F96": 1.6, "O80–H99": 0.96, "Si79–O80": 3.32}, "stiff_vibrations_per_cm": [3649, 3827], "bonded_neighbours_Å": {"Si79": "F96 1.60, O70 1.61, O94 1.61, O68 1.63", "O80": "H99 0.96, Si75 1.63", "F96": "Si79 1.60", "H99": "O80 0.96"}, "bader_charges_e": {"Si79": 3.24, "O80": -1.47, "F96": -0.86, "H99": 0.68}, "gap_eV": {"r²SCAN+rVV10": 5.73, "HSE06-D3(BJ)": 6.85}, "band_edges_from_the_vacuum_eV": {"r²SCAN+rVV10": {"highest_filled": -7.49, "lowest_empty": -1.76}, "HSE06-D3(BJ)": {"highest_filled": -8.42, "lowest_empty": -1.57}}, "dipole_e_Å": -0.33, "other_bonds_since_the_reactants": "O50–Si71 formed"}, {"state": "the leaving gas", "is": "a molecule of NH₃", "lengths_Å": {"N98–H97": 1.01}, "stiff_vibrations_per_cm": [1661, 1662, 3443, 3564, 3565], "bonded_neighbours_Å": {"H97": "N98 1.01", "N98": "H101 1.01, H100 1.01, H97 1.01"}, "bader_charges_e": {"H97": 0.39, "N98": -1.2}, "homo_lumo_gap_eV": {"r²SCAN+rVV10": 6.21, "HSE06-D3(BJ)": 6.76}}]}, "structures": {"about": "Positions in Å of the reacting groups and the atoms that hold them, with the vacuum along +z. The minima and saddles are r²SCAN+rVV10's. The slab is periodic in its plane, so two bonded atoms may be printed a cell apart.", "the path's start": "O68 11.73 6.19 13.43; O70 9.73 5.48 14.95; Si75 13.24 8.61 14.43; Si79 11.17 6.56 14.98; O80 12.31 7.83 15.46; O94 11.80 5.63 16.19; F96 10.07 7.80 14.71; H97 7.95 10.13 15.14; N98 8.28 9.34 15.74; H99 9.24 9.08 15.46; H100 8.26 9.63 16.71; H101 7.74 8.46 15.62", "the saddle": "O68 11.72 6.12 13.33; O70 9.75 5.37 14.96; Si75 13.19 8.61 14.42; Si79 11.12 6.48 14.85; O80 12.13 7.90 15.40; O94 11.91 5.61 16.02; F96 10.00 7.64 14.40; H97 9.31 10.02 15.14; N98 9.36 9.40 15.97; H99 10.32 9.02 15.99; H100 9.13 9.91 16.81; H101 8.72 8.60 15.83", "the path's end": "O68 11.54 5.95 13.14; O70 9.54 5.03 14.72; Si75 13.23 8.72 14.62; Si79 10.77 6.06 14.57; O80 12.62 8.37 16.07; O94 11.74 5.86 15.83; F96 10.12 7.52 14.56; H97 10.02 10.04 15.78; N98 10.28 9.48 16.60; H99 11.73 8.84 16.33; H100 10.17 10.07 17.42; H101 9.61 8.73 16.65"}, "notes_on_the_results": {"doubts": ["At the path's start F96–H97 parted already. No saddle was located for that, and one may lie higher.", "By the surface after the step, O50–Si71 formed too. The equation doesn't show that, and the energies include it.", "At the saddle none of the step's own bonds is clearly forming or breaking: each is either well beyond a bond's length or little changed by the unstable mode, in which H100 moves most. So it's either a very loose saddle or that of another motion on the way, such as a group's turning. Values that rest on it are this path's, and a better path may lie lower."]}, "run_times": ["search for the lowest product with the learned potential PET-MAD and D3(BJ), 2 runs (97 to 101 atoms): 250 to 426 s each on 16 vCPUs (AMD EPYC, Intel Xeon).", "search for the step's paths with the learned potential PET-MAD and D3(BJ), 2 runs (101 atoms): 6,099 to 13,287 s each on 16 vCPUs (AMD EPYC).", "starts for a second search with the learned potential PET-MAD and D3(BJ), 2 runs (101 atoms): 385 to 405 s each on 8 vCPUs (AMD EPYC, Intel Xeon).", "searches for saddles and their ends with a learned potential, and not DFT, 2 runs (101 atoms): 177 to 229 s each on one shared H100.", "single points on a second search's paths with the learned potential PET-MAD and D3(BJ), 2 runs (101 atoms): 167 to 253 s each on 4 vCPUs (AMD EPYC).", "first guesses at the step's saddles with the learned potential PET-MAD and D3(BJ) (97 atoms): 394 s on 16 vCPUs (AMD EPYC).", "relaxations with a learned potential, and not DFT (97 atoms): 60 s on one shared H100.", "checks of the proposed structures with the learned potential PET-MAD and D3(BJ) (97 atoms): 28 s on 8 vCPUs (AMD EPYC).", "search for adsorbed complexes with the learned potential PET-MAD and D3(BJ), 2 runs (101 atoms): 983 to 1,182 s each on 16 vCPUs (AMD EPYC, Intel Xeon).", "single points of a molecule or a capped cluster in HSE06-D3(BJ), ωB97M-V, r²SCAN+rVV10, in a triple-zeta basis, in PySCF, 6 runs (30 to 36 atoms): 316 to 678 s each on 16 vCPUs (AMD EPYC, Intel Xeon).", "single points of a molecule or a capped cluster in HSE06-D3(BJ), ωB97M-V, r²SCAN+rVV10, in a triple-zeta basis, in PySCF, 3 runs (2 to 4 atoms): 8 to 16 s each on 8 vCPUs (AMD EPYC)."]}